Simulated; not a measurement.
{"formula": "BaSrCeBiO6", "space_group": "P-1", "property": "Bader charges", "method": {"name": "r²SCAN, with Bader's analysis of the density", "program": "our DFT code", "known_error": "In our tests on over 100 crystals, our DFT code's and VASP's mean charges of an element differed by 0.01 e in the median, and by about 0.3 e at most, in perchlorates, where our DFT code's match a calculation with all the electrons."}, "notes": ["Sites are numbered by element in the order of the structure's list, and are given only where an element's atoms differ by 0.05 e or more.", "A Bader charge is not an oxidation state: in a salt it's usually smaller, and in an alloy it also counts how the atoms share the space.", "Our own script averages the atoms' charges, and gives any maximum of the density on a bond between two like atoms of a non-metal or metalloid to those atoms.", "The values leave out spin–orbit coupling."], "caution": "The crystal's structure or ground state is in some doubt; see the notes after the results.", "values": {"mean_charges_e": {"Ba": 1.58, "Sr": 1.63, "Ce": 2.3, "Bi": 2.23, "O": -1.29}, "charges_of_unlike_sites_e": {"Bi1": 2.54, "Bi2": 1.93}, "mean_basin_volumes_Å3": {"Ba": 23.4, "Sr": 17.9, "Ce": 15.6, "Bi": 14.9, "O": 15.4}}, "structure": {"cell": {"a": 6.089, "b": 6.206, "c": 8.68, "alpha": 89.92, "beta": 89.91, "gamma": 89.84}, "sites": [["Ba", "2i", 0.0065, 0.5337, 0.7526], ["Sr", "2i", 0.4845, 0.0422, 0.752], ["Ce", "1a", 0, 0, 0], ["Ce", "1h", 0.5, 0.5, 0.5], ["Bi", "1b", 0, 0, 0.5], ["Bi", "1e", 0.5, 0.5, 0], ["O", "2i", 0.0981, 0.0095, 0.2662], ["O", "2i", 0.1932, 0.2894, 0.9603], ["O", "2i", 0.2107, 0.2682, 0.542], ["O", "2i", 0.2724, 0.794, 0.5544], ["O", "2i", 0.2958, 0.8107, 0.9472], ["O", "2i", 0.4254, 0.5465, 0.2629]], "relaxed_in": "r²SCAN", "starting_structure": "a calculated one from the Materials Project"}, "ground_state": {"method": "r²SCAN", "program": "our DFT code", "energy_above_hull_meV_per_atom": 35, "magnetic_order": "none"}, "notes_on_the_results": {"notes": ["The remaining notes are on the crystal's structure and ground state.", "Learned potentials relaxed some other structures of this formula and put them higher, and DFT didn't calculate them, so one may still be lower.", "At its size, the gap in r²SCAN is typically 20 to 40% too narrow, by our tests, and can be under half the real one."]}, "run_times": {"this_property": ["Our DFT code, r²SCAN single point with Bader charges (20 atoms, 108 k-points): 30 s on 16 vCPUs (Intel Xeon)."]}}